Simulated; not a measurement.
{"step": "Ta(N(CH3)2)3(NH)* → Ta(N(CH3)2)3* + NH*", "face": "ε-TaN(10-11)", "about": "Part of a network of reactions for the thermal atomic layer deposition of TaN on itself. The slab was cut from the crystal at rev-vdW-DF2's lattice (a = 5.210, c = 2.913 Å), and is 9.2 Å thick, with its lowest 58% of atoms held and N outermost. In rev-vdW-DF2 it had the lowest surface energy of 12 endings with the film's own formula, of 4 low-index faces that aren't polar, each in its smallest cell. In rev-vdW-DF2's tests of this slab with Cl, CO and an adatom, a finer k-mesh than the energies' moved an energy of adsorption by up to 0.02 eV (0.7%), a wider cell (where the site was the same) by 0.006 eV (0.3%), and more held layers by 0.03 eV (1.1%), where the percentages are of those energies' mean size. Vibrations are taken on a rigid slab, so by the reduced mass the stretch of a bond to one of its N, other than H's, can be a quarter or more too low. The film is taken to be this form of the crystal, though it may grow in another, or be amorphous.", "method": "Plane-wave PAW DFT in our DFT code. rev-vdW-DF2 made the structures and vibrations, from starts that learned potentials proposed, and r²SCAN+rVV10, optB88-vdW and RPBE are single points on those structures. optB88-vdW is close kin to rev-vdW-DF2, so their agreement shows little, and RPBE has no dispersion, so it binds large fragments too weakly. A star marks what is adsorbed. Each fragment is alone in its cell on a clean face, where a film that grows is crowded and rough. Energies are electronic, with no zero-point energy unless they say so. The slab is Ta84N84, with its lowest 98 atoms held, in a cell of 1.96 nm² by 27.5 Å, with a dipole correction. Its k-mesh is 2×2 shifted for structures and 2×2 shifted for energies, which are extrapolated from a Gaussian smearing of 0.2 eV. Each energy had a search for lower electronic states. rev-vdW-DF2's also tested for a magnet, and the other methods have spin only where it found one. Wavenumbers are with the slab held still, so by the reduced mass the stretch of a bond to one of its atoms is too low, by up to about half where that atom is much the lighter. Reactants and products are each at their lowest found, and apart, from runs that aren't among those timed here. Atoms count as bonded within 1.22 times the sum of their covalent radii plus 0.1 Å, and hollows of different stacking aren't told apart.", "search": "The learned potential PET-MAD began 18 scans and 40 guesses with the bonds half made, and refined the lowest, which it also tried at 24 other places. Another learned potential climbed from 32 copies of the lowest tops. DFT tried 2 of the lowest paths, and a lower one may exist. Moves between sites and conformers are taken to be faster than the step. One calculator jumped between all these structures, which is the likely cause of any warning on its trajectory's energy.", "known_errors": ["Against 15 barriers of small molecules on Ru, Rh, Ir and NiAl, derived from measurements (three are those of functionals that match molecular beams, one of them RPBE), the mean absolute error was 0.41 eV (46% of the mean size) in rev-vdW-DF2, 0.50 (55%) in r²SCAN+rVV10, 0.35 (39%) in optB88-vdW and 0.16 (18%) in RPBE. On average rev-vdW-DF2 put the 7 from the gas 0.56 eV (77%) too low, the 5 splittings on the surface 0.29 eV (31%) too low and the 3 recombinations 0.28 eV (22%) too high. In rev-vdW-DF2, 29 differences between them of over 0.2 eV (0.87 on average) were 58% off, and 86% had the right sign. So rev-vdW-DF2 missed our pass mark (0.2 eV and 25%, with differences under 50% off and 85% right in sign). RPBE met it. Trends between faces are barely tested. No measured case had a halogen, a precursor or a large ligand, or was on Mo or a silicide.", "In all 26 whole reactions that were checked against tabulated enthalpies (of metal halides, carbonyls and RuO₄), all four methods put the way from the gaseous precursor to the film too far uphill, by a mean 1.6 to 1.9 eV a molecule (47% to 57% of the mean size). Their spread doesn't show this error, and how it's shared among the steps is unknown.", "A random 162 steps were searched again on PET-MAD alone, about three times as hard and from another seed. In rev-vdW-DF2 its top was over 0.1 eV lower (about 14% of a typical barrier) in 24, and that much higher in 11. Only 10 of the lower ones were converged saddles that lead to the products, and those were at most 0.5 eV lower.", "As a test of the program alone, VASP made r²SCAN+rVV10 single points on the same structures for 1099 steps of smaller fragments without spin. Its barriers differed from our DFT code's by a mean 0.004 eV (0.6% of their mean size), and by at most 0.03."], "outcome": "The top is a saddle that was converged on DFT's forces, with a negative curvature along its mode. DFT relaxations from its two sides gave the structures before and after it. Those could stop at 0.05 eV/Å, so either may be a shelf and no true minimum.", "top_above_the_reactants_eV": {"rev-vdW-DF2": 1.03, "r²SCAN+rVV10": 1.09, "optB88-vdW": 1.08, "RPBE": 1.29, "range": "0.26 eV, 23% of their mean size (0.06 eV without RPBE)"}, "reaction_energy_eV": {"rev-vdW-DF2": 0.07, "r²SCAN+rVV10": 0.15, "optB88-vdW": 0.06, "RPBE": 0.05, "range": "0.10 eV, of values near zero (0.09 eV without RPBE)", "signs": "agree"}, "rates": {"about": "By transition-state theory, at kT/h over the highest in free energy of the top and the two sides, with no tunnelling, diffusion or count of equivalent paths. Where two fragments meet, a constant is per site, and is to be multiplied by both coverages. The adsorbate's atoms vibrate harmonically on a rigid slab, with imaginary modes and those under 50 cm⁻¹ raised to that, which understates the entropy of what is loosely bound.", "°C": [200, 300, 400], "forward": {"rev-vdW-DF2_zero_point_change_to_the_top_eV": -0.02, "rev-vdW-DF2_prefactor_over_the_top_at_300_°C_per_s": "1.7e+12", "log10_rate_constant_per_s": {"rev-vdW-DF2": [1.5, 3.4, 4.7], "r²SCAN+rVV10": [0.7, 2.8, 4.2], "optB88-vdW": [0.9, 2.9, 4.3], "RPBE": [-1.3, 1.1, 2.7], "range": [2.8, 2.3, 2.0], "range_without_RPBE": [0.8, 0.6, 0.5]}}, "backward": {"rev-vdW-DF2_zero_point_change_to_the_top_eV": 0.0, "rev-vdW-DF2_prefactor_over_the_top_at_300_°C_per_s": "4.4e+11", "log10_rate_constant_per_s": {"rev-vdW-DF2": [1.4, 3.2, 4.4], "r²SCAN+rVV10": [1.5, 3.3, 4.5], "optB88-vdW": [0.7, 2.6, 3.9], "RPBE": [-1.6, 0.7, 2.3], "range": [3.1, 2.6, 2.2], "range_without_RPBE": [0.8, 0.7, 0.6]}}}, "in_rev-vdW-DF2": {"apart": {"Ta(N(CH3)2)3(NH)*": "Ta to 1 N and 4 Ta; N to 1 Ta; N to 2 Ta", "Ta(N(CH3)2)3*": "Ta to 1 N and 4 Ta; N to 1 Ta (×2)", "NH*": "N to 3 Ta"}, "along_the_path": {"before": {"eV_against_the_top_on_the_structures_mesh": -0.1, "parting_Ta1–N29_Å": 2.42, "bonded": "Ta to 2 N and 3 Ta; N to 1 Ta (×2); N to 2 Ta"}, "top": {"eV_against_the_top_on_the_structures_mesh": 0.0, "parting_Ta1–N29_Å": 3.3, "bonded": "Ta to 2 N and 3 Ta; N to 1 Ta (×2); N to 2 Ta"}, "after": {"eV_against_the_top_on_the_structures_mesh": -0.27, "parting_Ta1–N29_Å": 3.81, "bonded": "Ta to 2 N and 3 Ta; N to 1 Ta (×2); N to 3 Ta"}}, "at_the_top": {"bonds_to_the_slab_Å": {"Ta1–N(s)": [1.98, 2.25], "Ta1–Ta(s)": [2.87, 3.0, 3.05], "N15–Ta(s)": [2.22], "N24–Ta(s)": [2.29], "N29–Ta(s)": [2.02, 2.2]}, "own_bonds_Å": {"Ta1–N6": 2.04, "C2–N6": 1.47, "N6–C7": 1.45, "Ta1–N15": 2.23, "C11–N15": 1.48, "N15–C16": 1.48, "Ta1–N24": 2.2, "C20–N24": 1.48, "N24–C25": 1.46}, "bader_charge_e": -0.7, "bader_charges_e": {"Ta1": 1.99, "C2": 0.31, "N6": -1.13, "C7": 0.35, "C11": 0.3, "N15": -1.19, "C16": 0.29, "C20": 0.3, "N24": -1.13, "C25": 0.32, "N29": -1.41}, "work_function_eV": {"clean": 4.27, "with_it": 3.56}, "d_band_centre_of_the_bonded_atoms_when_clean_eV": 0.9, "largest_move_of_a_slab_atom_Å": 0.21, "wavenumbers_cm-1": "57 71 89 90 113 120 127 143 150 161 179 181 184 199 215 232 255 261 270 276 287 290 304 311 366 388 391 438 456 493 519 524 605 643 765 879 896 923 1007 1009 1031 1057 1058 1065 1077 1100 1107 1110 1114 1117 1184 1189 1222 1358 1379 1381 1390 1398 1401 1402 1413 1417 1418 1424 1432 1437 1440 1442 1446 1450 1459 2708 2861 2866 2873 2885 2889 2897 2906 2908 2933 2945 2951 2970 2999 3000 3004 3066 3074 3382", "structure_Å": "Ta1 0.00 0.00 1.21; C2 -1.52 -1.42 3.38; H3 -1.76 -1.96 2.46; H4 -1.02 -2.14 4.06; H5 -2.46 -1.11 3.86; N6 -0.65 -0.27 3.12; C7 -0.19 0.25 4.40; H8 -1.04 0.60 5.02; H9 0.33 -0.53 4.99; H10 0.50 1.09 4.27; C11 2.01 2.39 2.47; H12 2.91 2.05 1.93; H13 2.08 3.48 2.55; H14 2.03 1.95 3.48; N15 0.79 2.02 1.72; C16 -0.31 2.86 2.23; H17 -1.28 2.57 1.79; H18 -0.14 3.92 1.96; H19 -0.41 2.78 3.32; C20 1.55 -2.51 2.23; H21 2.38 -3.21 2.03; H22 0.62 -2.99 1.90; H23 1.49 -2.32 3.32; N24 1.80 -1.23 1.51; C25 3.05 -0.72 2.05; H26 3.01 -0.59 3.15; H27 3.87 -1.46 1.87; H28 3.34 0.22 1.58; N29 -3.11 -0.84 0.50; H30 -2.89 -0.70 1.49; Ta(s) -1.72 -0.76 -1.20; Ta(s) 1.69 -1.20 -0.77; N(s) -0.66 1.09 -0.65; Ta(s) 1.32 2.14 -0.43; N(s) -0.27 -1.62 0.10; Ta(s) -4.45 0.28 -0.52"}}, "notes": ["Whatever has over nine atoms other than H is in a wider cell than the rest. Each energy is taken against its own cell's clean slab."], "doubts": ["Some of these results are doubtful; see the notes after them."], "notes_on_the_results": {"doubts": ["On a rigid slab the saddle has no imaginary mode, so its lowest one is left out of the rates."]}, "run_times": ["a search for a fragment's poses with the learned potential PET-MAD (198 atoms): 2,008 s on 16 vCPUs (Intel Xeon).", "a search for a step's saddles with the learned potential PET-MAD (198 atoms): 2,984 s on 16 vCPUs (Intel Xeon).", "rev-vdW-DF2 search for a saddle and its ends in our DFT code, with the learned potential PET-MAD choosing the steps (198 atoms): 8,827 s on 16 vCPUs (Intel Xeon).", "rev-vdW-DF2 relaxation of a slab in our DFT code (168 atoms): 202 s on 16 vCPUs (Intel Xeon).", "a run of our DFT code that needed more memory, 2 runs (168 to 198 atoms): 312 to 868 s each on 16 vCPUs (AMD EPYC, Intel Xeon).", "rev-vdW-DF2 single point on a slab in our DFT code, with a search for lower electronic states, 2 runs (168 to 198 atoms): 890 to 2,041 s each on 32 vCPUs (AMD EPYC, Intel Xeon).", "r²SCAN+rVV10 single point on a slab in our DFT code, with a search for lower electronic states, 2 runs (168 to 198 atoms): 1,000 to 1,239 s each on 16 vCPUs (Intel Xeon).", "optB88-vdW single point on a slab in our DFT code, with a search for lower electronic states, 2 runs (168 to 198 atoms): 244 to 496 s each on 16 vCPUs (Intel Xeon).", "RPBE single point on a slab in our DFT code, with a search for lower electronic states, 2 runs (168 to 198 atoms): 431 to 464 s each on 16 vCPUs (Intel Xeon).", "rev-vdW-DF2 single point on a slab in our DFT code, with a search for lower electronic states (168 atoms): 192 s on 16 vCPUs (AMD EPYC).", "searches for saddles and their ends with a learned potential, and not DFT (198 atoms): 43 s on one shared H100.", "rev-vdW-DF2 force constants of an adsorbate by finite differences in our DFT code, 5 runs (198 atoms): 3,301 to 14,541 s each on 16 vCPUs (AMD EPYC, Intel Xeon)."]}